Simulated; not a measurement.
{"formula": "Pb3Zr2TiO9", "space_group": "Cm", "property": "infrared spectrum", "method": {"name": "r²SCAN, from the harmonic vibrations at Γ and the Born charges", "program": "dft", "known_error": "In our tests of r²SCAN on 200 measured infrared and Raman lines of 41 crystals, half of the frequencies were within 1.6% and nine in ten within 7%, soft ones worst, but no intensity was compared with a measurement."}, "notes": ["By symmetry, the optical modes are 22A′ + 20A″, seen in both Raman and infrared spectra.", "Only a few kinds of bond are examined in naming a mode's motion, so it may also stretch others.", "The lines are at their harmonic, transverse frequencies. Stability away from Γ wasn't calculated. Intensities are areas, averaged over directions and for a mole of the formula as it's written. A relative one has the largest as 100. Brackets give the direction of the field that is absorbed. Only the main shares of the kinetic energy are given.", "r²SCAN can greatly overstate the polar distortion of a salt of Pb or Bi, and the frequencies and the static permittivity may then be well off.", "The values leave out spin–orbit coupling.", "The remaining notes are on the crystal's structure and ground state.", "In a wide-gap oxide of Ti, V, Nb, Ta, Mo or W, the gap in r²SCAN is typically 0 to 15% below the measured edge of absorption, by our tests.", "With spin–orbit coupling a gap in r²SCAN is usually too narrow, so it needn't be nearer the real one than the gap without."], "values": {"infrared_active_lines": 42, "strongest_line_cm-1": 215, "its_intensity_km_per_mol": 2651, "total_intensity_km_per_mol": 21773, "highest_polar_longitudinal_frequency_cm-1": 777, "lines": [{"frequency_cm-1": 29, "symmetry": "A′ (⊥ b)", "relative_intensity": 9, "raman_active": true, "kinetic_energy": "Pb 86%"}, {"frequency_cm-1": 39, "symmetry": "A″ (∥ b)", "relative_intensity": 0, "raman_active": true, "kinetic_energy": "Pb 93%"}, {"frequency_cm-1": 55, "symmetry": "A′ (⊥ b)", "relative_intensity": 10, "raman_active": true, "kinetic_energy": "Pb 85%"}, {"frequency_cm-1": 58, "symmetry": "A″ (∥ b)", "relative_intensity": 14, "raman_active": true, "kinetic_energy": "Pb 79%"}, {"frequency_cm-1": 66, "symmetry": "A′ (⊥ b)", "relative_intensity": 17, "raman_active": true, "kinetic_energy": "Pb 78%, O 16%"}, {"frequency_cm-1": 73, "symmetry": "A″ (∥ b)", "relative_intensity": 5, "raman_active": true, "kinetic_energy": "Pb 88%"}, {"frequency_cm-1": 82, "symmetry": "A′ (⊥ b)", "relative_intensity": 23, "raman_active": true, "kinetic_energy": "Pb 68%, O 22%"}, {"frequency_cm-1": 83, "symmetry": "A″ (∥ b)", "relative_intensity": 31, "raman_active": true, "kinetic_energy": "Pb 53%, O 32%"}, {"frequency_cm-1": 128, "symmetry": "A′ (⊥ b)", "relative_intensity": 0, "raman_active": true, "kinetic_energy": "O 82%"}, {"frequency_cm-1": 130, "symmetry": "A″ (∥ b)", "relative_intensity": 0, "raman_active": true, "kinetic_energy": "O 71%, Zr 27%", "motion": "turns TiO₅ groups"}, {"frequency_cm-1": 144, "symmetry": "A′ (⊥ b)", "relative_intensity": 7, "raman_active": true, "kinetic_energy": "Zr 41%, Pb 35%, O 22%"}, {"frequency_cm-1": 146, "symmetry": "A″ (∥ b)", "relative_intensity": 0, "raman_active": true, "kinetic_energy": "Zr 70%, O 23%"}, {"frequency_cm-1": 174, "symmetry": "A′ (⊥ b)", "relative_intensity": 22, "raman_active": true, "kinetic_energy": "O 43%, Ti 28%, Zr 27%", "motion": "shifts TiO₅ groups"}, {"frequency_cm-1": 194, "symmetry": "A″ (∥ b)", "relative_intensity": 20, "raman_active": true, "kinetic_energy": "O 83%"}, {"frequency_cm-1": 200, "symmetry": "A′ (⊥ b)", "relative_intensity": 49, "raman_active": true, "kinetic_energy": "Zr 51%, O 45%"}, {"frequency_cm-1": 215, "symmetry": "A″ (∥ b)", "relative_intensity": 100, "raman_active": true, "kinetic_energy": "O 57%, Zr 37%"}, {"frequency_cm-1": 218, "symmetry": "A″ (∥ b)", "relative_intensity": 10, "raman_active": true, "kinetic_energy": "O 83%, Ti 15%"}, {"frequency_cm-1": 222, "symmetry": "A′ (⊥ b)", "relative_intensity": 0, "raman_active": true, "kinetic_energy": "O 69%, Zr 25%"}, {"frequency_cm-1": 230, "symmetry": "A″ (∥ b)", "relative_intensity": 0, "raman_active": true, "kinetic_energy": "O 70%, Zr 25%"}, {"frequency_cm-1": 230, "symmetry": "A′ (⊥ b)", "relative_intensity": 80, "raman_active": true, "kinetic_energy": "O 67%, Ti 17%"}, {"frequency_cm-1": 255, "symmetry": "A″ (∥ b)", "relative_intensity": 0, "raman_active": true, "kinetic_energy": "O 97%"}, {"frequency_cm-1": 262, "symmetry": "A′ (⊥ b)", "relative_intensity": 61, "raman_active": true, "kinetic_energy": "O 84%"}, {"frequency_cm-1": 268, "symmetry": "A′ (⊥ b)", "relative_intensity": 0, "raman_active": true, "kinetic_energy": "O 97%"}, {"frequency_cm-1": 280, "symmetry": "A″ (∥ b)", "relative_intensity": 0, "raman_active": true, "kinetic_energy": "O 79%, Zr 18%"}, {"frequency_cm-1": 284, "symmetry": "A′ (⊥ b)", "relative_intensity": 0, "raman_active": true, "kinetic_energy": "O 86%"}, {"frequency_cm-1": 294, "symmetry": "A″ (∥ b)", "relative_intensity": 8, "raman_active": true, "kinetic_energy": "O 80%"}, {"frequency_cm-1": 300, "symmetry": "A″ (∥ b)", "relative_intensity": 5, "raman_active": true, "kinetic_energy": "O 63%, Zr 34%"}, {"frequency_cm-1": 301, "symmetry": "A′ (⊥ b)", "relative_intensity": 7, "raman_active": true, "kinetic_energy": "O 57%, Zr 38%"}, {"frequency_cm-1": 337, "symmetry": "A″ (∥ b)", "relative_intensity": 3, "raman_active": true, "kinetic_energy": "O 61%, Ti 33%"}, {"frequency_cm-1": 342, "symmetry": "A′ (⊥ b)", "relative_intensity": 46, "raman_active": true, "kinetic_energy": "O 55%, Ti 41%", "motion": "bends TiO₅ groups"}, {"frequency_cm-1": 369, "symmetry": "A′ (⊥ b)", "relative_intensity": 21, "raman_active": true, "kinetic_energy": "Ti 51%, O 42%", "motion": "bends TiO₅ groups"}, {"frequency_cm-1": 417, "symmetry": "A″ (∥ b)", "relative_intensity": 4, "raman_active": true, "kinetic_energy": "O 85%"}, {"frequency_cm-1": 440, "symmetry": "A′ (⊥ b)", "relative_intensity": 2, "raman_active": true, "kinetic_energy": "O 96%", "motion": "bends TiO₅ groups"}, {"frequency_cm-1": 491, "symmetry": "A″ (∥ b)", "relative_intensity": 27, "raman_active": true, "kinetic_energy": "O 92%", "motion": "stretches Zr–O"}, {"frequency_cm-1": 494, "symmetry": "A′ (⊥ b)", "relative_intensity": 80, "raman_active": true, "kinetic_energy": "O 97%", "motion": "stretches Zr–O"}, {"frequency_cm-1": 502, "symmetry": "A″ (∥ b)", "relative_intensity": 47, "raman_active": true, "kinetic_energy": "O 97%", "motion": "stretches Zr–O"}, {"frequency_cm-1": 528, "symmetry": "A″ (∥ b)", "relative_intensity": 12, "raman_active": true, "kinetic_energy": "O 94%", "motion": "stretches Zr–O"}, {"frequency_cm-1": 529, "symmetry": "A′ (⊥ b)", "relative_intensity": 23, "raman_active": true, "kinetic_energy": "O 95%", "motion": "stretches Zr–O"}, {"frequency_cm-1": 570, "symmetry": "A′ (⊥ b)", "relative_intensity": 22, "raman_active": true, "kinetic_energy": "O 96%", "motion": "stretches Zr–O"}, {"frequency_cm-1": 643, "symmetry": "A′ (⊥ b)", "relative_intensity": 47, "raman_active": true, "kinetic_energy": "O 83%, Ti 17%", "motion": "stretches Ti–O antisymmetrically"}, {"frequency_cm-1": 730, "symmetry": "A′ (⊥ b)", "relative_intensity": 2, "raman_active": true, "kinetic_energy": "O 97%", "motion": "stretches Ti–O symmetrically"}, {"frequency_cm-1": 770, "symmetry": "A″ (∥ b)", "relative_intensity": 3, "raman_active": true, "kinetic_energy": "O 95%", "motion": "stretches Zr–O"}]}, "structure": {"cell": {"a": 5.765, "b": 17.286, "c": 4.225, "beta": 90.87}, "sites": [["Pb", "2a", 0, 0, 0], ["Pb", "4b", -0.0113, 0.3424, -0.0102], ["Zr", "4b", 0.0229, 0.166, 0.4331], ["Ti", "2a", 0.5265, 0, 0.453], ["O", "2a", 0.5393, 0, 0.8726], ["O", "4b", 0.0571, 0.1599, 0.9064], ["O", "4b", 0.2774, 0.4212, 0.3702], ["O", "4b", 0.3041, 0.2434, 0.3782], ["O", "4b", 0.299, 0.0799, 0.3712]], "relaxed_in": "r²SCAN", "starting_structure": "a calculated one from the Materials Project"}, "ground_state": {"method": "r²SCAN", "program": "dft", "energy_above_hull_meV_per_atom": 27, "magnetic_order": "none"}, "notes_on_the_results": {"notes": ["The Born charges, as means over directions and each element's atoms, are 3.45 for Pb, 5.88 for Zr, 5.29 for Ti and −3.04 for O. A line's dipole needn't follow from the mean Born charges, since their principal values run from −4.87 to −1.89 for O."]}, "run_times": {"this_property": ["r²SCAN DFPT Γ-point phonons, permittivity and Born charges with their ground state (15 atoms, 48 k-points, further k-points of its own for the field's response): 49 s on 16 vCPUs (AMD EPYC).", "r²SCAN DFPT Γ-point phonons with their ground state (15 atoms, 200 k-points): 2.0 min on 16 vCPUs (AMD EPYC).", "Together these used 45 vCPU-minutes."]}}